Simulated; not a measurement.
{"formula": "C13H9NO6", "space_group": "P-1", "property": "electric field gradients and quadrupole couplings", "method": {"name": "r²SCAN+rVV10", "program": "dft", "known_error": "In our tests on 74 crystals, 83 quadrupole couplings of various elements lay typically 10% from the measured ones, and within 25% four times in five, though small ones can be far off."}, "notes": ["The gradients are for atoms at rest. Vzz is the tensor's principal value of largest size. A coupling is the size of eQVzz/h, for the isotope's tabulated quadrupole moment Q (Stone, IAEA, INDC(NDS)-0833, 2021). A site's number counts its element's sites in the structure's order.", "Our tests had no ²H, and no ¹⁴N in a molecule. Where water or a CH₃, NH₃ or NH₄ group turns, a measured coupling is an average, and can be far smaller.", "The remaining notes are on the crystal's structure and ground state.", "In a crystal of molecules, the gap in r²SCAN+rVV10 was typically 35 to 45% narrower than by G₀W₀ in our tests."], "caution": "Some of these results are doubtful; see the notes after them.", "values": {"sites": {"C1": {"Vzz_1e21_V_per_m2": 3.87, "asymmetry": 0.39}, "C2": {"Vzz_1e21_V_per_m2": -3.53, "asymmetry": 0.62}, "C3": {"Vzz_1e21_V_per_m2": -1.39, "asymmetry": 0.88}, "C4": {"Vzz_1e21_V_per_m2": 1.94, "asymmetry": 0.15}, "C5": {"Vzz_1e21_V_per_m2": 4.48, "asymmetry": 0.23}, "C6": {"Vzz_1e21_V_per_m2": -3.97, "asymmetry": 0.04}, "C7": {"Vzz_1e21_V_per_m2": 2.49, "asymmetry": 0.32}, "C8": {"Vzz_1e21_V_per_m2": 4.84, "asymmetry": 0.44}, "C9": {"Vzz_1e21_V_per_m2": 1.29, "asymmetry": 0.81}, "C10": {"Vzz_1e21_V_per_m2": -2.82, "asymmetry": 0.83}, "C11": {"Vzz_1e21_V_per_m2": 3.56, "asymmetry": 0.25}, "C12": {"Vzz_1e21_V_per_m2": -3.73, "asymmetry": 0.31}, "C13": {"Vzz_1e21_V_per_m2": 0.66, "asymmetry": 0.76}, "H1": {"Vzz_1e21_V_per_m2": 2.57, "asymmetry": 0.05, "isotope": "2H", "quadrupole_coupling_size_MHz": 0.178, "highest_NQR_line_MHz": 0.135}, "H2": {"Vzz_1e21_V_per_m2": 1.78, "asymmetry": 0.26, "isotope": "2H", "quadrupole_coupling_size_MHz": 0.123, "highest_NQR_line_MHz": 0.1}, "H3": {"Vzz_1e21_V_per_m2": 2.73, "asymmetry": 0.04, "isotope": "2H", "quadrupole_coupling_size_MHz": 0.189, "highest_NQR_line_MHz": 0.144}, "H4": {"Vzz_1e21_V_per_m2": 2.86, "asymmetry": 0.08, "isotope": "2H", "quadrupole_coupling_size_MHz": 0.198, "highest_NQR_line_MHz": 0.152}, "H5": {"Vzz_1e21_V_per_m2": 2.8, "asymmetry": 0.02, "isotope": "2H", "quadrupole_coupling_size_MHz": 0.193, "highest_NQR_line_MHz": 0.146}, "H6": {"Vzz_1e21_V_per_m2": 2.89, "asymmetry": 0.09, "isotope": "2H", "quadrupole_coupling_size_MHz": 0.2, "highest_NQR_line_MHz": 0.155}, "H7": {"Vzz_1e21_V_per_m2": 2.79, "asymmetry": 0.06, "isotope": "2H", "quadrupole_coupling_size_MHz": 0.193, "highest_NQR_line_MHz": 0.148}, "H8": {"Vzz_1e21_V_per_m2": 2.8, "asymmetry": 0.02, "isotope": "2H", "quadrupole_coupling_size_MHz": 0.193, "highest_NQR_line_MHz": 0.146}, "H9": {"Vzz_1e21_V_per_m2": 2.8, "asymmetry": 0.04, "isotope": "2H", "quadrupole_coupling_size_MHz": 0.194, "highest_NQR_line_MHz": 0.147}, "O1": {"Vzz_1e21_V_per_m2": -13.7, "asymmetry": 0.25, "isotope": "17O", "quadrupole_coupling_size_MHz": 8.46, "highest_NQR_line_MHz": 2.51}, "O2": {"Vzz_1e21_V_per_m2": 12.5, "asymmetry": 0.22, "isotope": "17O", "quadrupole_coupling_size_MHz": 7.75, "highest_NQR_line_MHz": 2.3}, "O3": {"Vzz_1e21_V_per_m2": 15.0, "asymmetry": 0.08, "isotope": "17O", "quadrupole_coupling_size_MHz": 9.3, "highest_NQR_line_MHz": 2.79}, "O4": {"Vzz_1e21_V_per_m2": -22.5, "asymmetry": 0.64, "isotope": "17O", "quadrupole_coupling_size_MHz": 14.0, "highest_NQR_line_MHz": 3.92}, "O5": {"Vzz_1e21_V_per_m2": -14.8, "asymmetry": 0.01, "isotope": "17O", "quadrupole_coupling_size_MHz": 9.14, "highest_NQR_line_MHz": 2.74}, "O6": {"Vzz_1e21_V_per_m2": -21.9, "asymmetry": 0.69, "isotope": "17O", "quadrupole_coupling_size_MHz": 13.6, "highest_NQR_line_MHz": 3.78}, "N": {"Vzz_1e21_V_per_m2": -2.39, "asymmetry": 0.11, "Vzz_axis": "at 61° to its shortest bond (to O)", "isotope": "14N", "quadrupole_coupling_size_MHz": 1.18, "highest_NQR_line_MHz": 0.92}}}, "structure": {"cell": {"a": 7.262, "b": 8.096, "c": 9.654, "alpha": 87.34, "beta": 76.57, "gamma": 90.73}, "sites": [["C", "2i", 0.0372, 0.4156, 0.3463], ["C", "2i", 0.0678, 0.0755, 0.1644], ["C", "2i", 0.0792, 0.1858, 0.0381], ["C", "2i", 0.076, 0.6374, 0.1083], ["C", "2i", 0.0822, 0.7491, 0.989], ["C", "2i", 0.1013, 0.4018, 0.8], ["C", "2i", 0.122, 0.5134, 0.6829], ["C", "2i", 0.1905, 0.9159, 0.3406], ["C", "2i", 0.2205, 0.0227, 0.215], ["C", "2i", 0.2136, 0.4551, 0.2556], ["C", "2i", 0.2366, 0.5625, 0.1371], ["C", "2i", 0.2614, 0.2241, 0.9396], ["C", "2i", 0.3561, 0.8661, 0.3991], ["H", "2i", 0.027, 0.3269, 0.4357], ["H", "2i", 0.0883, 0.0477, 0.6843], ["H", "2i", 0.2178, 0.7803, 0.9172], ["H", "2i", 0.262, 0.5419, 0.617], ["H", "2i", 0.3128, 0.8435, 0.5143], ["H", "2i", 0.3623, 0.0593, 0.1588], ["H", "2i", 0.3749, 0.5916, 0.0691], ["H", "2i", 0.4126, 0.7516, 0.3517], ["H", "2i", 0.4706, 0.9588, 0.3714], ["O", "2i", 0.0273, 0.8613, 0.4015], ["O", "2i", 0.1071, 0.9704, 0.7678], ["O", "2i", 0.2593, 0.3321, 0.8235], ["O", "2i", 0.3695, 0.3191, 0.4079], ["O", "2i", 0.4148, 0.1735, 0.9454], ["O", "2i", 0.4783, 0.6289, 0.8113], ["N", "2i", 0.3797, 0.3765, 0.2864]], "relaxed_in": "r²SCAN+rVV10", "starting_structure": "a measured one from the Crystallography Open Database"}, "ground_state": {"method": "r²SCAN+rVV10", "program": "dft", "energy_above_hull_meV_per_atom": 345, "magnetic_order": "none"}, "notes_on_the_results": {"notes": ["By Löwdin's projections, N's p orbital along the axis of Vzz holds 1.13 electrons, and the two across it 1.06 each on average. These counts move charge from anions to cations, so they compare only between sites with like neighbours, and to about 0.03 electron. In our tests an imbalance of under 0.2 electron followed the gradient poorly.", "Where the asymmetry is near 1, Vzz's sign and axis say little.", "The remaining notes are on the crystal's structure and ground state.", "Its volume ends 8% smaller than in the measured structure from which it began. The calculation leaves out thermal and zero-point expansion."]}, "run_times": {"this_property": ["r²SCAN+rVV10 single point with electric field gradients (58 atoms, 72 k-points): 18 s on 16 vCPUs (AMD EPYC).", "r²SCAN+rVV10 single point (58 atoms, 72 k-points): 40 s on 16 vCPUs (AMD EPYC).", "Together these used 15 vCPU-minutes."]}}